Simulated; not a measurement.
{"formula": "KAmHfZrO6", "space_group": "Cm", "property": "effective masses", "method": {"name": "r²SCAN without spin–orbit coupling or phonons, as the bare bands' conductivity masses, averaged over each edge's carriers at 300 K", "program": "The DFT code and BoltzTraP2 26.3.1"}, "notes": ["A carrier's mass is the harmonic mean over directions.", "The distance to the next band is the least at one k-point, among the states within 0.1 eV of the edge.", "A density-of-states mass is that of one band with both spins which would hold as many carriers.", "The moments are held in their order, which a real crystal may have lost at 300 K. Another order, even of nearly the same energy, can halve or double a heavy mass.", "In reality an actinide's 5f bands are much changed by spin–orbit coupling and by correlation, which are left out, so the figures for any edge that is made of them are only a rough guide.", "Coordinates of k are in the reciprocal axes of the conventional cell.", "The remaining notes are on the crystal's structure and ground state.", "Nearly all the compounds of Am from which the hull is built are copies of like elements' compounds, so a missing competing phase is likelier than usual.", "A partly filled 5f shell has several states in r²SCAN, and a calculation can end in one that is up to 0.1 eV per atom above the lowest, with another gap and another ranking of the magnetic orders. An order of the 5f electrons can distort a crystal far more here than it really does: in our tests it strained a cubic one by 3.5%. In our tests against measurement, r²SCAN bound trivalent americium too weakly, by about 0.8 eV for each Am atom, and tetravalent by 0.4. So it can make americium divalent where it really isn't.", "The ground state's moments on americium are the spins alone, without the orbital moments that spin–orbit coupling brings. In trivalent americium, the usual kind, the orbital moment cancels the spin, so americium may really have no moment.", "r²SCAN puts the filled 5f levels of americium too high and the empty ones too low, so the real gap may be much wider than r²SCAN's, as it was by 1.5 to 2 eV in our tests of three dioxides.", "The ground state's two gaps alone don't show whether spin–orbit coupling has inverted the bands.", "With spin–orbit coupling a gap in r²SCAN is usually too narrow, unless the bands are inverted, so it needn't be nearer the real one than the gap without.", "r²SCAN can choose the wrong magnetic order, or give one to a crystal that really has none."], "caution": "Some of these results are doubtful; see the notes after them.", "values": {"electron_mass_mₑ": 22, "electron_masses_by_direction_mₑ": {"along b": 17, "at 4° from the normal to the ab plane": 18, "at 4° from a": 47}, "electron_density_of_states_mass_mₑ": 16, "effective_density_of_conduction_states_at_300_K_per_cm3": 1.6e+21, "conduction_bottom_at": "near k = (0.02, 0.46, 0.49)", "distance_to_the_next_conduction_band_of_its_spin_eV": 2.21, "distance_to_the_conduction_bottom_of_the_other_spin_eV": 2.23, "hole_mass_mₑ": 11, "hole_masses_by_direction_mₑ": {"at 6° from the normal to the ab plane": 7.5, "along b": 8.6, "at 6° from a": 32}, "hole_density_of_states_mass_mₑ": 9.8, "effective_density_of_valence_states_at_300_K_per_cm3": 7.6e+20, "valence_top_at": "near k = (0.96, 0.29, −0.5)", "distance_to_the_next_valence_band_of_its_spin_eV": 0.0, "distance_to_the_valence_top_of_the_other_spin_eV": 1.3}, "structure": {"cell": {"a": 10.13, "b": 5.814, "c": 5.851, "beta": 125.19}, "sites": [["K", "2a", 0, 0, 0], ["Am", "2a", 0.4491, 0, 0.4261], ["Hf", "2a", 0.7539, 0, 0.2586], ["Zr", "2a", 0.2516, 0, 0.7474], ["O", "2a", 0.0128, 0, 0.4764], ["O", "2a", 0.5162, 0, 0.1061], ["O", "4b", 0.2519, 0.2422, 0.0164], ["O", "4b", 0.3046, 0.2338, 0.5406]], "relaxed_in": "r²SCAN", "starting_structure": "a guess, made by putting other elements into another crystal's structure, with its cell estimated from like compounds, by learned potentials and a fit to DFT's volumes"}, "ground_state": {"method": "r²SCAN", "program": "dft", "energy_above_hull_meV_per_atom": 67, "magnetic_order": "ferromagnetic"}, "notes_on_the_results": {"notes": ["HSE06 puts the conduction bottom at zone-boundary point k = (0.5, 0.5, −0.5), so the electrons' masses may differ from these.", "HSE06 puts the valence top at zone-boundary point k = (0.5, 0.5, −0.5), so the holes' masses may differ from these.", "The gap of these bands, 0.76 eV, is well under HSE06's, 3.26, so their edges may be other states than the real ones, or have other shapes.", "The remaining notes are on the crystal's structure and ground state.", "The crystal's relaxation began in space group F-43m with 10 atoms in the primitive cell, and didn't keep that symmetry."], "on_the_method": {"known_error": "We have no test on magnets or on bands as narrow as its electrons' and holes', whose masses depend strongly on the functional, and whose real carriers often hop as small polarons."}}, "run_times": {"this_property": ["r²SCAN single point with band energies, 6 runs (10 atoms, 8×8×8 k-mesh, spin-polarised): from 77 s (bands at 2 k-points) to 2.5 min (bands at 296 k-points) on 16 vCPUs (Intel Xeon), summing to 11 min.", "BoltzTraP2, band interpolation and Boltzmann transport (10 atoms, 5 bands, 463 irreducible k-points): 9 s on 4 vCPUs (Intel Xeon).", "Together these used 3.0 vCPU-hours."]}}